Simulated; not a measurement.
{"formula": "Co6GeB2", "space_group": "Immm", "property": "orbital make-up of the electronic states", "method": {"name": "r²SCAN, with Löwdin's projections of the states", "program": "our DFT code", "known_error": "In our tests on 61 crystals, our DFT code and VASP agreed within 0.05 eV on a centre and 1 point on a share nine times in ten, but another choice of orbitals often changes a share by 10 to 60% of itself, and typically moves a centre by 0.1 eV, or by 0.3 for an early metal's d and 0.7 for a metal's p."}, "notes": ["Our DFT code projects the states on free atoms' orbitals, made orthogonal by Löwdin's method, and our own script averages over energy, so counts and shares are approximate.", "A shell's centre is the mean energy of the middle 80% of its filled states, over all its element's atoms, and its marks are the means around their 10% and 90% points. Its count includes its share of the bonds, so a formally empty shell has one too.", "Energies are from the Fermi level, and states are counted down to −12 eV, or −17 for Ge 4s, Ge 4p and B 2p. A shell may have gaps between its marks, so its centre is a mean and needn't be a level. Weight in a distant band can pull a mark far out, and the centre too.", "Densities of states are of both spins, and are converged to about 5%, except beside narrow peaks and in dips. Those at the Fermi level are averaged over about 0.1 eV, so beside a steep edge they take in its tail.", "The rest of the states lies in shells that aren't named, such as most elements' outer s, or in no orbital, as between the atoms. Most metals' empty p shells aren't projected on, so their neighbours' counts and shares take in part of that weight.", "The remaining notes are on the crystal's structure and ground state.", "r²SCAN puts the magnetic metals Cr, Fe and Co too low in energy beside many of their compounds, so one that has been made can seem unstable, most of all where that element is among its competing phases.", "r²SCAN can give a metal moments that are too large, or that the real one lacks, and can choose the wrong order."], "values": {"filled_shells": {"Co 3d": {"electrons_per_atom": 7.8, "centre_eV": -2.54, "lower_mark_eV": -4.9, "upper_mark_eV": -0.8}, "Ge 4s": {"electrons_per_atom": 1.4, "centre_eV": -10.45, "lower_mark_eV": -12.5, "upper_mark_eV": -5.2}, "Ge 4p": {"electrons_per_atom": 3.1, "centre_eV": -5.16, "lower_mark_eV": -8.0, "upper_mark_eV": -2.1}, "B 2p": {"electrons_per_atom": 2.8, "centre_eV": -5.36, "lower_mark_eV": -9.1, "upper_mark_eV": -2.3}}, "states_at_the_fermi_level_per_eV_per_atom": 0.69, "mean_states_per_eV_per_atom_in_ranges_from_the_fermi_level": {"−1.5 to 0 eV": 0.97, "−0.3 to 0 eV": 0.69, "0 to 0.3 eV": 0.6, "0 to 1.5 eV": 0.65}, "shares_at_the_fermi_level_percent": {"Co 3d": 85, "B 2p": 6, "Ge 4p": 3, "the rest": 5}, "states_at_the_fermi_level_per_eV_per_atom_of_its_element": {"Co 3d": 0.88, "Ge 4s": 0.026, "Ge 4p": 0.2, "B 2p": 0.18}}, "structure": {"cell": {"a": 6.674, "b": 6.845, "c": 7.577}, "sites": [["Co", "8l", 0, 0.2045, 0.239], ["Co", "8m", 0.304, 0, 0.318], ["Co", "8n", 0.2944, 0.19, 0], ["Ge", "2a", 0, 0, 0], ["Ge", "2c", 0.5, 0.5, 0], ["B", "4g", 0, 0.3555, 0], ["B", "4j", 0.5, 0, 0.1175]], "relaxed_in": "r²SCAN", "starting_structure": "a calculated one from the Alexandria database"}, "ground_state": {"method": "r²SCAN", "program": "our DFT code", "energy_above_hull_meV_per_atom": 64, "magnetic_order": "ferromagnetic"}, "notes_on_the_results": {"notes": ["Within 1.5 eV of the Fermi level the density of states, per eV and atom and averaged over about 0.1 eV, is highest (1.65) at the lower end of that range. Within 1.5 eV of the Fermi level it is lowest (0.41) at +1.40 eV."]}, "run_times": {"this_property": ["Our DFT code, r²SCAN single point with density of states (18 atoms, 8×8×8 k-mesh, 14×14×14 k-mesh for the density of states, spin-polarised): 3.1 min on 16 vCPUs (AMD EPYC)."]}}